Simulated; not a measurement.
{"formula": "BaHg(SeO3)2", "space_group": "R-3", "property": "orbital make-up of the electronic states", "method": {"name": "r²SCAN, with Löwdin's projections of the states", "program": "our DFT code", "known_error": "In our tests on 61 crystals, our DFT code and VASP agreed within 0.05 eV on a centre and 1 point on a share nine times in ten, but another choice of orbitals often changes a share by 10 to 60% of itself, and typically moves a centre by 0.1 eV, or by 0.3 for an early metal's d and 0.7 for a metal's p."}, "notes": ["Our DFT code projects the states on free atoms' orbitals, made orthogonal by Löwdin's method, and our own script averages over energy, so counts and shares are approximate.", "A shell's centre is the mean energy of the middle 80% of its filled states, over all its element's atoms, and its marks are the means around their 10% and 90% points. Its count includes its share of the bonds, so a formally empty shell has one too.", "What a shell has below the lowest energy that is counted, as in the 2s bands of N, O and F, is left out, so its count can be short.", "Energies are from the valence-band top, and states are counted down to −12 eV, or −17 for Ba 5p and Hg 5d. A shell may have gaps between its marks, so its centre is a mean and needn't be a level. Weight in a distant band can pull a mark far out, and the centre too.", "The shares of the highest filled and the lowest empty state are means over any states that are degenerate with them. Those within 0.3 eV can differ, since a flatter band nearby can outweigh that state.", "The empty d shell of Ba is projected on for the shares, and not for the counts.", "The d shell of Ba is wide enough to take in part of the neighbours' states, so its weight in the filled states can be too high.", "These states are calculated without spin–orbit coupling, which would split Ba 5p, Hg 5d and Se 4p.", "The remaining notes are on the crystal's structure and ground state.", "The gap in r²SCAN is typically 20 to 30% too narrow, by our tests."], "caution": "Some of these results are doubtful; see the notes after them.", "structure": {"cell": {"a": 5.636, "c": 18.488}, "sites": [["Ba", "3a", 0, 0, 0], ["Hg", "3b", 0, 0, 0.5], ["Se", "6c", 0, 0, 0.2071], ["O", "18f", 0.0381, 0.425, 0.914]], "relaxed_in": "r²SCAN", "starting_structure": "a calculated one from the Alexandria database"}, "values": {"filled_shells": {"Ba 5p": {"electrons_per_atom": 6.0, "centre_eV": -10.96, "lower_mark_eV": -11.4, "upper_mark_eV": -10.0}, "Hg 5d": {"electrons_per_atom": 9.9, "centre_eV": -4.97, "lower_mark_eV": -6.0, "upper_mark_eV": -2.7}, "Se 4p": {"electrons_per_atom": 2.2, "centre_eV": -4.88, "lower_mark_eV": -6.6, "upper_mark_eV": -1.3}, "O 2p": {"electrons_per_atom": 5.0, "centre_eV": -2.68, "lower_mark_eV": -6.2, "upper_mark_eV": -0.5}}, "shares_within_0.3_eV_of_the_valence_band_top_percent": {"O 2p": 77, "Se 4p": 9, "Hg 5d": 2, "Ba 5d": 1, "the rest": 10}, "shares_within_0.3_eV_of_the_conduction_band_bottom_percent": {"O 2p": 20, "Se 4p": 8, "Ba 5d": 1, "the rest": 71}, "shares_of_the_highest_filled_state_percent": {"O 2p": 78, "Se 4p": 9, "Hg 5d": 1, "the rest": 12}, "shares_of_the_lowest_empty_state_percent": {"O 2p": 16, "Se 4p": 10, "the rest": 74}}, "ground_state": {"method": "r²SCAN", "program": "our DFT code", "energy_above_hull_meV_per_atom": 61, "magnetic_order": "none"}, "notes_on_the_results": {"notes": ["The highest energy at which Ba 5p holds most of the states is −10.89 eV, and the next band begins 0.15 eV above that.", "The rest of the states lies in shells that aren't named, such as most elements' outer s, or in no orbital, as between the atoms. At the conduction-band bottom it is so large that the named shells are a poor description. Most metals' empty p shells aren't projected on, so their neighbours' counts and shares take in part of that weight."]}, "run_times": {"this_property": ["Our DFT code, r²SCAN single point with density of states, 2 runs (10 atoms, 6×6×6 k-mesh, 12×12×12 k-mesh for the density of states): 20 to 22 s each on 16 vCPUs (Intel Xeon).", "Of these, the runs added for the analysis of the shells (methods run: r²SCAN) used 5.9 vCPU-minutes.", "Of these, the runs added for the analysis of the band edges (methods run: r²SCAN) used 5.3 vCPU-minutes.", "A calculation may also rest on runs that weren't added for it."]}}